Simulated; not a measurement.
{"formula": "Zr5BSb3", "space_group": "P6_3/mcm", "property": "orbital make-up of the electronic states", "method": {"name": "r²SCAN, with Löwdin's projections of the states", "program": "our DFT code", "known_error": "In our tests on 61 crystals, our DFT code and VASP agreed within 0.05 eV on a centre and 1 point on a share nine times in ten, but another choice of orbitals often changes a share by 10 to 60% of itself, and typically moves a centre by 0.1 eV, or by 0.3 for an early metal's d and 0.7 for a metal's p."}, "notes": ["Our DFT code projects the states on free atoms' orbitals, made orthogonal by Löwdin's method, and our own script averages over energy, so counts and shares are approximate.", "A shell's centre is the mean energy of the middle 80% of its filled states, over all its element's atoms, and its marks are the means around their 10% and 90% points. Its count includes its share of the bonds, so a formally empty shell has one too.", "Energies are from the Fermi level, and states are counted down to −17 eV. A shell may have gaps between its marks, so its centre is a mean and needn't be a level. Weight in a distant band can pull a mark far out, and the centre too.", "Densities of states are of both spins, and are converged to about 5%, except beside narrow peaks and in dips. Those at the Fermi level are averaged over about 0.1 eV, so beside a steep edge they take in its tail.", "The rest of the states lies in shells that aren't named, such as most elements' outer s, or in no orbital, as between the atoms. Most metals' empty p shells aren't projected on, so their neighbours' counts and shares take in part of that weight.", "These states are calculated without spin–orbit coupling, which would split Sb 5p."], "values": {"filled_shells": {"Zr 4d": {"electrons_per_atom": 3.2, "centre_eV": -2.44, "lower_mark_eV": -6.4, "upper_mark_eV": -0.6}, "B 2p": {"electrons_per_atom": 2.4, "centre_eV": -2.51, "lower_mark_eV": -4.8, "upper_mark_eV": -1.1}, "Sb 5s": {"electrons_per_atom": 1.5, "centre_eV": -10.57, "lower_mark_eV": -11.5, "upper_mark_eV": -8.0}, "Sb 5p": {"electrons_per_atom": 3.5, "centre_eV": -3.98, "lower_mark_eV": -5.7, "upper_mark_eV": -2.3}}, "states_at_the_fermi_level_per_eV_per_atom": 0.31, "mean_states_per_eV_per_atom_in_ranges_from_the_fermi_level": {"−1.5 to 0 eV": 0.49, "−0.3 to 0 eV": 0.32, "0 to 0.3 eV": 0.42, "0 to 1.5 eV": 0.59}, "shares_at_the_fermi_level_percent": {"Zr 4d": 83, "Sb 5p": 6, "B 2p": 4, "Sb 5s": 1, "the rest": 6}, "states_at_the_fermi_level_per_eV_per_atom_of_its_element": {"Zr 4d": 0.47, "B 2p": 0.12, "Sb 5s": 0.007, "Sb 5p": 0.053}}, "structure": {"cell": {"a": 8.492, "c": 5.789}, "sites": [["Zr", "4d", "1/3", "2/3", 0], ["Zr", "6g", 0.2334, 0, 0.25], ["B", "2b", 0, 0, 0], ["Sb", "6g", 0.601, 0, 0.25]], "relaxed_in": "r²SCAN", "starting_structure": "a calculated one from the Open Quantum Materials Database"}, "ground_state": {"method": "r²SCAN", "program": "our DFT code", "energy_above_hull_meV_per_atom": 0, "magnetic_order": "none"}, "notes_on_the_results": {"notes": ["Within 1.5 eV of the Fermi level the density of states, per eV and atom and averaged over about 0.1 eV, is highest (0.80) at +1.30 eV. Within 1.5 eV of the Fermi level it is lowest (0.29) at −0.10 eV."]}, "run_times": {"this_property": ["Our DFT code, r²SCAN single point with density of states (18 atoms, 150 k-points, 972-point k-mesh for the density of states): 37 s on 16 vCPUs (AMD EPYC)."]}}